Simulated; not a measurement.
{"formula": "BiGaWO6", "space_group": "P-31c", "property": "refractive index and optical absorption", "method": {"name": "r²SCAN by independent particles, moved to HSE06's gap, without excitons, local fields, phonons or spin–orbit coupling", "program": "dft", "known_error": "In our tests on 54 crystals with direct gaps over 1.2 eV, it missed the refractive index measured below the gap by 3% on average, while Abbe numbers were about a quarter too high, and absorption near the edge was often only half the measured."}, "notes": ["If p, d or f levels of Bi and W form a band edge, spin–orbit coupling mixes them, which can brighten a weak or forbidden transition, though not one that parity forbids, and can shrink the spread between polarisations.", "The onsets share the error of HSE06's gap. In our tests on 25 oxides of early transition metals to which it gave 2 to 4 eV, HSE06 missed the measured gap, mostly an edge of absorption, by 0.4 eV on average, and was usually too wide.", "The remaining notes are on the crystal's structure and ground state.", "The gap in r²SCAN is typically 20 to 30% too narrow, by our tests.", "With spin–orbit coupling a gap in r²SCAN is usually too narrow, so it needn't be nearer the real one than the gap without."], "caution": "Some of these results are doubtful; see the notes after them.", "structure": {"cell": {"a": 5.157, "c": 9.907}, "sites": [["Bi", "2b", 0, 0, 0], ["Ga", "2c", "1/3", "2/3", 0.25], ["W", "2d", "2/3", "1/3", 0.25], ["O", "12i", 0.0078, 0.3763, 0.642]], "relaxed_in": "r²SCAN", "starting_structure": "a calculated one from the Alexandria database"}, "values": {"refractive_index_at_long_wavelengths": 2.37, "electronic_permittivity": 5.59, "refractive_index_at_589_nm": 2.5, "refractive_index_at_589_nm_by_polarisation": {"across c": 2.48, "along c": 2.53}, "birefringence_at_long_wavelengths": 0.02, "birefringence_at_589_nm": 0.047, "abbe_number": 13, "onset_of_direct_absorption_at_1_per_μm_eV": 3.38, "onset_above_band_gap_eV": 0.81, "onset_of_direct_absorption_at_10_per_μm_eV": 3.62, "direct_absorption_at_589_nm_per_μm": 0, "efficiency_of_an_ideal_solar_cell_0.5_μm_thick_by_direct_absorption_percent": 2.0}, "ground_state": {"method": "r²SCAN", "program": "dft", "energy_above_hull_meV_per_atom": 57, "magnetic_order": "none"}, "notes_on_the_results": {"notes": ["Every transition is moved up by 0.76 eV, which makes the least direct gap 2.78 eV, as in HSE06. The band gap in HSE06 is 2.57 eV, and without phonons nothing is absorbed between the two.", "The transition across r²SCAN's least direct gap, at Γ, is weak: its Kane energy 2|p|²/m is 0.13 eV, as a mean over polarisations (0.00 across c and 0.40 along c). The first transition at that point whose mean Kane energy is 1 eV or more lies 2.06 eV higher.", "Direct absorption that is under 1 per μm, but can still matter in a thick piece, begins at the least direct gap of 2.78 eV.", "Some polarisation reaches 1 per μm at 3.37 eV, and at 3.57 eV all of them do, a spread of 0.20 eV. By axis, it is first reached at 3.37 eV across c and 3.57 eV along c.", "Up to 10 eV, the mean ε₂, smoothed, has peaks of 5.3 at 3.8 eV and 8.5 at 5.5 eV.", "Sunlight (AM1.5G) offers 5.4 mA/cm² above the band gap of 2.57 eV, of which a film 500 nm thick on a mirror, with no reflection at its front, absorbs 1.0 by direct transitions. With only the radiative loss of a perfect absorber with that gap, a film's efficiency would be 2.0%.", "Spin–orbit coupling, which is left out, narrows the least direct gap by 0.09 eV, and may move the onsets by as much. The Abbe number would be lower, with the edge so near to blue light."]}, "run_times": {"this_property": ["HSE06 single point with band energies (18 atoms, 48 k-points, bands at 3 k-points): 31 s on 16 vCPUs (AMD EPYC).", "r²SCAN single point with independent-particle optics, 2 runs (18 atoms, 75 k-points): 15 s (1 k-point for the optics, 36 empty bands) and 3.6 min (61 empty bands) on 4 vCPUs (AMD EPYC).", "Together these used 24 vCPU-minutes."]}}